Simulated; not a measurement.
{"formula": "Sr2Pt6BAs", "space_group": "I4mm", "property": "relaxed structure and formation energy", "method": {"name": "r²SCAN", "program": "our DFT code", "known_error": "On alloys and other crystals with few anions or none in our tests, it missed measured formation enthalpies by 0.05 eV per atom and volumes by 1.5% on average. Its competing phases and elements may have used any of our builds. Put on one zero, their energies agreed within 0.13 meV per atom in nine of ten, but about one magnetic run in fifty ended in another state."}, "notes": ["A learned potential took the relaxation's first steps, and DFT finished it. No distortion of lower symmetry was looked for, except any that an order of spins or orbitals brings, so the crystal may be unstable against one.", "The values with spin–orbit coupling rest on a further run, with no atom moved. All the others leave it out. In our tests on six compounds, our DFT code and VASP differed by 0.01 eV per atom on average in the coupling's effect on the formation energy.", "The hull is built from a list of measured and predicted phases of these elements, in the same method. Most of those were relaxed by a learned potential and then loosely by DFT, which in a few left the potential's cell as it was.", "In our tests the cohesive energies of 22 transition metals missed by 0.4 eV per atom on average, and a compound carries its elements' errors in proportion.", "The states at the Fermi level are averaged over about 0.1 eV.", "A label such as Pt1 counts that element's sites, in the structure's order.", "Our list of phases has no other structure of this formula, so none was compared."], "structure": {"cell": {"a": 5.854, "c": 10.629}, "sites": [["Sr", "4b", 0, 0.5, 0], ["Pt", "2a", 0, 0, 0.051], ["Pt", "2a", 0, 0, 0.5743], ["Pt", "8c", 0.238, 0.238, 0.7531], ["B", "2a", 0, 0, 0.8559], ["As", "2a", 0, 0, 0.3548]], "relaxed_in": "r²SCAN", "before_relaxation": {"source": "a calculated one from the Alexandria database", "space_group": "I4mm", "cell": {"a": 5.917, "c": 10.694}, "sites": [["Sr", "4b", 0, 0.5, 0], ["Pt", "2a", 0, 0, 0.0488], ["Pt", "2a", 0, 0, 0.5743], ["Pt", "8c", 0.2378, 0.2378, 0.7526], ["B", "2a", 0, 0, 0.8537], ["As", "2a", 0, 0, 0.3543]]}}, "values": {"formation_energy_eV_per_atom": -0.743, "energy_above_hull_meV_per_atom": 57, "cohesive_energy_eV_per_atom": 5.42, "band_gap_eV": 0.0, "states_at_fermi_level_per_eV_per_atom": 0.17, "unenhanced_sommerfeld_coefficient_mJ_per_K2_per_mol_of_atoms": 0.4, "density_g_per_cm3": 13.05, "volume_Å3_per_atom": 18.21, "magnetic_order": "none", "formation_energy_with_spin_orbit_eV_per_atom": -0.692, "band_gap_with_spin_orbit_eV": 0.0, "states_at_fermi_level_with_spin_orbit_per_eV_per_atom": 0.17, "dimensions_of_bonding": 3, "is_polar": true, "nearest_neighbours_Å": {"Pt–B": 2.07, "Pt–As": 2.33, "Sr–Pt": 2.98}, "neighbours": {"Sr": "12 Pt at 2.98 to 3.40 Å, 2 B at 3.30 Å and 2 As at 3.31 Å", "Pt1": "1 B at 2.07 Å and 4 Sr at 2.98 Å", "Pt2": "1 As at 2.33 Å, 4 Pt at 2.74 Å, 1 B at 2.99 Å and 4 Sr at 3.03 Å", "Pt3": "1 B at 2.25 Å, 1 As at 2.42 Å (B–Pt–As 124°), 6 Pt at 2.74 to 3.07 Å and 4 Sr (2 at 3.34 and 2 at 3.40 Å)", "B": "5 Pt (1 at 2.07 and 4 at 2.25 Å) and 4 Sr at 3.30 Å", "As": "5 Pt (1 at 2.33 and 4 at 2.42 Å) and 4 Sr at 3.31 Å"}, "lowest_mixture_of_other_formulas": [{"formula": "SrPt4B", "space_group": "Pnma", "share_of_atoms": 0.36, "formation_energy_eV_per_atom": -0.705, "structure_is_by_analogy": true}, {"formula": "SrPtAs", "space_group": "I4_1md", "share_of_atoms": 0.24, "formation_energy_eV_per_atom": -1.164, "structure_is_from": "Alexandria"}, {"formula": "Sr2Pt8As", "space_group": "Amm2", "share_of_atoms": 0.22, "formation_energy_eV_per_atom": -0.712, "structure_is_by_analogy": true}, {"formula": "SrPt6B2", "space_group": "P6/mmm", "share_of_atoms": 0.18, "formation_energy_eV_per_atom": -0.614, "structure_is_by_analogy": true}], "energy_above_that_mixture_meV_per_atom": 57}, "notes_on_the_results": {"notes": ["The formation energy is relative to fcc Sr (ferromagnetic in r²SCAN, unlike the real metal; the moments lower that metal by about 8 meV per Sr atom), fcc Pt, α-rhombohedral B and black As (not its usual form).", "No lower state came from starting with parallel spins.", "Its electrons could fill whole bands, but these overlap the next by at least 1.01 eV."]}, "run_times": {"relaxation_and_ground_state": ["The learned potential PET-MAD, first guess at the structure, which DFT may not use (10 atoms): 22 s on 4 vCPUs (AMD EPYC).", "Our DFT code, r²SCAN single point, 5 runs (10 atoms): from 11 s (200 k-points, light settings) to 28 s (600 k-points) on 4 vCPUs (AMD EPYC), summing to 91 s.", "Our DFT code, r²SCAN relaxation (10 atoms, 200 k-points, 4 steps): 22 s on 4 vCPUs (AMD EPYC).", "Our DFT code, r²SCAN single point with band energies (10 atoms, 245 k-points, bands at 114 k-points): 15 s on 16 vCPUs (AMD EPYC).", "Our DFT code, r²SCAN single point with density of states (10 atoms, 5×5×5 k-mesh, 10×10×10 k-mesh for the density of states): 31 s on 4 vCPUs (AMD EPYC).", "Our DFT code, r²SCAN+SOC single point with density of states (10 atoms, 5×5×5 k-mesh, 10×10×10 k-mesh for the density of states): 32 s on 16 vCPUs (AMD EPYC).", "Together these used 24 vCPU-minutes."]}}